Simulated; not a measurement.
{"formula": "NiTeS", "space_group": "P3m1", "property": "band gap", "method": {"name": "HSE06, without phonons or spin–orbit coupling, but for the values that name the coupling", "program": "dft", "known_error": "In our tests HSE06 closed several narrow gaps, of up to 0.3 eV, and an optical one of 0.75 eV. A zero can also be false where the real crystal has a lower symmetry."}, "notes": ["The calculation keeps the crystal's symmetry, so it could miss a gap that needs orbitals or charges to order, or atoms to pair."], "values": {"band_gap_eV": 0.0, "band_gap_with_spin_orbit_eV": 0.0}, "structure": {"cell": {"a": 3.608, "c": 4.936}, "sites": [["Ni", "1a", 0, 0, 0], ["Te", "1b", "1/3", "2/3", 0.2869], ["S", "1c", "2/3", "1/3", 0.7875]], "relaxed_in": "r²SCAN+rVV10", "starting_structure": "a calculated one from the Alexandria database"}, "ground_state": {"method": "r²SCAN+rVV10", "program": "dft", "energy_above_hull_meV_per_atom": 80, "band_gap_eV": 0.0, "band_gap_with_spin_orbit_eV": 0.0, "magnetic_order": "none"}, "notes_on_the_results": {"notes": ["When HSE06 is made self-consistent with spin–orbit coupling, there is still no gap."]}, "run_times": {"this_property": ["HSE06 single point with band energies (3 atoms, 288 k-points, bands at 3 k-points): 18 s on 16 vCPUs (Intel Xeon).", "HSE06 single point (3 atoms, 288 k-points): 9 s on 16 vCPUs (Intel Xeon).", "r²SCAN+SOC single point with band energies (3 atoms, 486 k-points, with a search for the band edges over many further k-points): 9 s on 4 vCPUs (AMD EPYC).", "HSE06+SOC single point with band energies (3 atoms, 288 k-points, bands at 2 k-points): 2.8 min on 16 vCPUs (Intel Xeon).", "r²SCAN single point, 2 runs (3 atoms): 3 s (240 k-points) and 10 s (3,888 k-points) on 4 vCPUs (AMD EPYC).", "r²SCAN single point with band energies (3 atoms, 972 k-points, bands at 394 k-points): 22 s on 4 vCPUs (AMD EPYC).", "Together these used 54 vCPU-minutes."]}}